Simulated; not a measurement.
{"material": "amorphous Ta₆₉Zr₃₁ oxide", "nominal_atomic_percent": {"O": 70.1, "Ta": 20.63, "Zr": 9.27}, "how_its_cells_were_made": "The learned potential PET-MAD-S 1.6 cooled 6 melts of about 97 atoms (starting temperature 4100 to 4500 K) at 91 to 99 K/ps, with its pressure corrected to DFT's, to 45% of their starting temperature, and then to 300 K in a few ps. VASP, in r²SCAN+rVV10 without spin, then relaxed each glass's atoms and volume at 0 K. Springs kept the hot anions from pairing. So fast a quench leaves more disorder than a real glass has, and the composition may really crystallise or unmix.", "cells": 6, "density": {"method": "The volume that VASP's r²SCAN+rVV10 gave after the learned potential's quench.", "known_error": "It was 4% from the measured density (root mean square) in 45 oxide glasses and dense films.", "g_per_cm3": 7.03}, "thermal_conductivity": {"method": "Calculated by the harmonic theory of Allen and Feldman, in r²SCAN+rVV10 without spin, by our plane-wave PAW DFT code. That relaxed each cell's atoms again at its volume, to 0.003 eV/Å, and found its force constants by perturbation theory, at 500 eV and Γ. They were interpolated to 4×4×4 wavevectors, with the long-ranged forces of the Born charges. A mode's diffusivity sums its couplings to the others by the heat flux, and we gave that sum's delta function a Gaussian's standard deviation of 1.1 to 1.2 meV, which is four spacings of the lower half of the modes. The modes have Bose–Einstein statistics, and the structure is frozen at every temperature. Anharmonicity, the long free paths of sound waves, any electrons' heat and a film's interfaces are left out.", "known_error": "It usually reads low, and it failed its check on films. For about 55 bulk oxide glasses at room temperature, it gave a median 0.8 of the measured value, and 0.65 to 1.1 for eight in ten. About a quarter of those were measured as diffusivities, which we multiplied by our own heat capacities. For 19 oxide and nitride films the median was 0.8 too, but that range was 0.5 to 1.6, and it predicted the changes between one laboratory's films no better than assuming none. In–Zn and In–Ga–Zn oxides read 0.45 to 0.75, and no oxide of Hf or Zr could be checked. Other temperatures are nearly unchecked, and the cold values can be much lower still, as Si₃N₄'s was at 100 K.", "numerical_tests": "In tests on three to fourteen oxide cells each, other k-points, a higher cutoff or HSE06 moved the value at 300 K by under 2%. Twice the atoms moved Al₂O₃'s by 2%, and SiO₂'s by −1 ± 8%. VASP's force constants, with our own sum, agreed within 3% in two cells.", "cautions": ["Some of these results are doubtful; see the notes after them."], "at_300_k_w_per_m_k": 0.751, "its_standard_error_over_the_cells": 0.02, "by_cell_at_300_k_w_per_m_k": {"1": 0.765, "2": 0.803, "3": 0.774, "4": 0.73, "5": 0.751, "6": 0.686}, "thermal_diffusivity_at_300_k_mm2_per_s": 0.329, "by_temperature_w_per_m_k": {"100 K": 0.383, "150 K": 0.521, "200 K": 0.623, "250 K": 0.697, "300 K": 0.751, "400 K": 0.822, "500 K": 0.864, "600 K": 0.889}, "notes_on_the_results": {"cautions": ["In cell 4, some interpolated modes away from Γ are imaginary, and are left out."]}}, "minimum_thermal_conductivity": {"method": "Cahill and Pohl's formula, for comparison, with the speeds of sound from Voigt's averages of VASP's r²SCAN+rVV10 elastic constants. For those a learned potential proposed how the ions follow a strain.", "known_error": "For about 75 oxides and nitrides, the value at 300 K was a median 1.0 times the measured one, and 0.7 to 1.6 for eight in ten. Such cells' Young's moduli average about a fifth under the measured ones, so the speeds are probably a tenth low.", "longitudinal_and_transverse_speeds_km_per_s": [4.62, 2.48], "at_300_k_w_per_m_k": 0.86, "at_high_temperature_w_per_m_k": 0.95}, "thermodynamics": {"method": "Our harmonic sums over the same r²SCAN+rVV10 modes of our DFT code, at constant volume.", "known_error": "They weren't checked against measurements. They leave out anharmonicity, expansion, the glass transition and the configurational entropy.", "heat_capacity_j_per_g_k": {"100 K": 0.137, "150 K": 0.204, "200 K": 0.256, "250 K": 0.295, "300 K": 0.325, "400 K": 0.363, "500 K": 0.386, "600 K": 0.4}, "vibrational_entropy_at_300_k_j_per_k_and_mole_of_atoms": 19.9, "zero_point_energy_mev_per_atom": 71.0}, "vibrations": {"method": "Our sums over the same harmonic r²SCAN+rVV10 modes and Allen–Feldman diffusivities of our DFT code, with the cells pooled. A participation ratio is 1 where all atoms share a mode's energy equally.", "known_error": "They weren't checked against measurements. In four cells of various glasses, VASP's wavenumbers agreed within about 5 cm⁻¹ (root mean square). So small a cell describes the lowest band poorly, and overstates a localised mode's participation ratio.", "columns": ["per cent of the modes", "their mean diffusivity in mm²/s", "per cent of the conductivity at 300 K", "their mean participation ratio at Γ", "per cent of the infrared intensity at Γ, by the Born charges of every cell"], "by_wavenumber_per_cm": {"0 to 100": [9.8, 0.557, 22.1, 0.25, 0.7], "100 to 200": [17.8, 0.361, 25.2, 0.35, 4.3], "200 to 300": [16.8, 0.299, 18.3, 0.39, 13.7], "300 to 400": [14.2, 0.285, 13.2, 0.37, 17.4], "400 to 500": [12.3, 0.235, 8.2, 0.29, 15.4], "500 to 600": [8.5, 0.23, 4.7, 0.22, 17.3], "600 to 700": [8.7, 0.257, 4.3, 0.22, 17.8], "700 to 800": [4.4, 0.278, 1.9, 0.2, 7.9], "800 to 900": [4.2, 0.308, 1.6, 0.2, 3.7], "900 to 1000": [3.0, 0.166, 0.5, 0.11, 1.9], "1000 to 1100": [0.2, 0.054, 0.0, 0.07, 0.0]}}, "dielectric_response": {"method": "Perturbation theory in r²SCAN+rVV10 by our DFT code, on a shifted 2×2×2 mesh, with the ions' part from the harmonic modes at Γ. One soft mode can dominate that part in a cell, so these are medians over every cell.", "known_error": "These weren't themselves checked against measurements. In 356 oxide cells both constants were a median 2% above those of a method in VASP, whose static constant erred by about 25% against measured oxides. That one was 1.6 to 1.8 times too high for five of nine films with much La or Zr, and only 0.4 to 0.6 of the four highest measured constants, those of Nb₂O₅, SrTa₂O₆, LaLuO₃ and a bismuth borate.", "electronic_dielectric_constant": 4.43, "static_dielectric_constant": 20.4, "mean_born_charges_e": {"O": -2.51, "Ta": 6.08, "Zr": 5.39}}, "run_times": ["r²SCAN+rVV10 relaxation, perturbation theory with a field and Allen–Feldman sums in our DFT code, 6 runs (97 atoms): 385 to 619 s each on 16 vCPUs (AMD EPYC)."]}